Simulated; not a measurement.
{"material": "amorphous SiO₂/largely crystalline HfO₂ with an oxide layer of 75% B and 25% Sm", "family": "dipole layers between amorphous silica and largely crystalline hafnia", "design": {"dopant": "Sm", "codopant": "B", "share": 75}, "added_cations_1e14_per_cm2": {"B": 5.44, "Sm": 1.81}, "method": "Learned potentials made this structure. NEP89 quenched the two films, and PET-MAD relaxed them, and then, with every mass set to 25 u, melted the middle of the stack at 5000 K, held it at 3200 K for 4.5 ps, cooled it to 1400 K in 9 ps and then to 100 K, and relaxed it. r²SCAN in our DFT code at 500 eV (PAW, Γ point, dipole correction) then relaxed it for up to 12 steps, towards 0.12 eV/Å. Atoms tagged 0 stayed where the potentials put them, and those tagged 2 moved as one body. The undoped stacks' and crystalline oxides' values were calculated beforehand in our DFT code, with the same PAW files. A threshold shift is the vacuum step of a blank, which is the same stack with a layer of HfO₂, less this stack's. The learned potential is poor for open 4f shells, so it melted Y in place of Sm, and only the DFT relaxation tells the two apart. There Sm is trivalent, with its 4f electrons held in the core, so their levels are left out of the gap.", "check_against_measurements": "This method missed its check: for six elements, differences between mean shifts were 0.32 V off, where 0.25 was allowed and predicting no change gives 0.44. That supports a large change's direction, and not its size. The other quantities are unchecked. No measured shift was compared for B. No measured shift was compared for Sm.", "limits": "There is no silicon channel, gate metal or fixed charge, and the layer was put at the interface by hand. The potentials have no explicit long-range electrostatics. PET-MAD's energies favour large dipoles more than r²SCAN's do, so it probably exaggerates differences between layers. The slab's free faces can set its gap. The melt's height is fixed by an assumed volume for each oxide, which the added thickness mostly repeats.", "note": "This is one small glass. Its step scatters from glass to glass by 0.6 to 1.2 V, depending on the layer, so only the mean of many is a prediction. A state's shares are as our DFT code divides it among the atoms, and another division would give other shares.", "caution": "Some of these results are doubtful; see the notes after them.", "zero_of_the_shifts": "The blank only adds HfO₂ to HfO₂, which should shift nothing, yet its vacuum step lies 0.26 ± 0.05 V from that of the stack with no layer, for an unknown cause. So the zero of these shifts is unsure by about that much, and those from the blank were mostly more negative than the measured ones. This layer's mean shift is negative from the blank and positive from the stack with no layer, so the calculation doesn't show which way it moves a threshold.", "threshold_shift_of_all_cells_V": {"mean": -0.208, "standard_error": 0.078, "cells": 127, "mean_from_the_stack_with_no_layer": 0.052}, "r2SCAN": {"vacuum_step_hafnia_less_silica_eV": -2.55, "slab_gap_eV": 3.102, "highest_filled_state_shares": {"O": 0.94, "Si": 0.0, "Hf": 0.03, "B": 0.01, "Sm": 0.01}, "lowest_empty_state_shares": {"O": 0.4, "Si": 0.0, "Hf": 0.6, "B": 0.0, "Sm": 0.0}, "threshold_shift_V": 1.05, "largest_force_left_eV_per_angstrom": 0.091, "dopants": {"B": {"effective_coordination_number": 2.79, "oxygen_bond_angstrom": 1.348, "share_of_its_oxygens_on_Si": 0.38, "share_of_its_oxygens_on_Hf": 0.56}, "Sm": {"effective_coordination_number": 4.73, "oxygen_bond_angstrom": 2.295, "share_of_its_oxygens_on_Si": 0.33, "share_of_its_oxygens_on_Hf": 0.67}}, "Si_O_Si_bridges": 41, "oxygens_on_one_Si": 14, "O_O_bonds": 0}, "structure_from_the_learned_potentials": {"cell_angstrom": [10.5, 10.5, 29.0], "elements": "O Si O O O O Si O O O Si O O O Si O O Si O Si O Si O O O Si O Si Si O Si Si O O O O Si O O O O O Si O O O O O Si Si Si Si O O O O O O O O Si O O Si Si Si O O Si O Si O O Hf O Hf Hf Hf Hf O Hf O Hf Hf O O Hf O Hf O Hf O Hf O O Hf O O O Hf O Hf O O O O O O O O O O Hf O O O O O O O O O O O Hf Hf Hf O Hf O O Hf O O O O Hf O Hf O Hf O O O B Sm O O B O O B O O O O O O B O B O B Sm", "tags": "01010000100110100100010101110100001000111101111011010101101111101001001111221122122112121211222211111221222112212122211112221221111212111222212111111111111111111111", "positions_angstrom": [[2.121, 7.28, 5.298], [6.567, 8.86, 9.972], [10.264, 1.556, 8.033], [6.347, 4.037, 13.233], [2.691, 8.242, 7.787], [8.355, 8.876, 6.852], [4.831, 10.38, 6.182], [0.05, 10.174, 6.072], [7.046, 1.772, 12.039], [6.27, 8.581, 8.42], [0.687, 0.964, 6.809], [2.687, 9.021, 11.669], [1.184, 2.264, 10.068], [10.127, 7.461, 5.669], [1.236, 8.76, 10.985], [0.096, 8.623, 8.085], [5.405, 4.219, 6.448], [5.849, 4.992, 10.09], [1.073, 3.748, 7.638], [0.381, 2.865, 8.792], [3.674, 9.359, 5.603], [8.852, 4.549, 10.612], [3.021, 3.514, 5.775], [7.787, 7.875, 10.444], [0.8, 4.905, 5.314], [7.579, 3.016, 12.927], [8.171, 2.46, 14.311], [9.479, 10.126, 16.02], [0.868, 6.426, 5.882], [7.429, 4.728, 9.873], [1.425, 3.586, 6.062], [3.498, 0.993, 8.404], [4.831, 1.484, 5.707], [4.603, 10.494, 7.774], [7.162, 10.326, 10.324], [6.742, 6.724, 6.69], [9.913, 8.779, 6.622], [4.023, 2.496, 8.006], [3.545, 0.471, 9.956], [0.899, 10.22, 10.386], [9.327, 1.155, 10.908], [9.42, 5.994, 11.103], [6.857, 8.356, 6.934], [4.853, 1.402, 14.264], [9.896, 6.07, 18.006], [9.798, 3.86, 9.503], [5.557, 5.902, 11.449], [1.055, 6.288, 7.5], [5.091, 4.52, 12.277], [8.943, 7.476, 11.519], [1.317, 7.613, 8.39], [2.548, 6.986, 16.569], [0.813, 2.128, 5.659], [2.81, 6.137, 15.253], [2.126, 0.716, 7.552], [4.858, 10.48, 12.335], [7.626, 7.263, 16.712], [6.137, 9.443, 5.938], [8.717, 3.751, 12.018], [1.474, 7.505, 9.966], [4.004, 9.853, 11.101], [0.732, 1.459, 12.579], [5.114, 3.693, 10.812], [5.452, 5.758, 7.061], [7.952, 0.553, 11.52], [3.242, 7.932, 6.27], [4.287, 6.706, 6.454], [5.068, 8.746, 10.563], [4.372, 2.923, 6.463], [5.309, 5.519, 8.668], [0.441, 1.137, 11.002], [8.32, 10.14, 12.836], [2.546, 5.955, 17.971], [6.994, 5.162, 16.197], [2.556, 3.429, 21.681], [4.306, 4.843, 22.167], [2.774, 4.192, 14.856], [9.305, 1.77, 19.856], [4.306, 10.09, 22.18], [6.06, 5.955, 21.887], [6.089, 1.346, 19.638], [9.555, 3.425, 21.685], [0.806, 4.841, 22.167], [4.162, 4.346, 18.206], [2.312, 3.347, 18.73], [2.556, 0.703, 21.884], [9.517, 6.854, 19.805], [4.305, 8.716, 23.652], [2.344, 6.908, 19.889], [7.802, 3.468, 23.64], [6.254, 6.58, 19.657], [6.029, 6.622, 15.138], [9.557, 2.174, 23.269], [2.555, 8.677, 21.697], [4.303, 3.471, 23.638], [0.807, 10.089, 22.18], [6.625, 3.318, 16.56], [8.9, 5.188, 15.699], [0.759, 4.478, 13.585], [0.64, 4.352, 18.126], [7.862, 5.494, 20.16], [7.808, 4.841, 22.17], [0.806, 6.275, 23.698], [7.883, 7.9, 19.332], [4.307, 1.032, 23.697], [6.053, 3.431, 21.683], [6.054, 8.678, 21.697], [4.653, 2.767, 19.29], [7.584, 2.641, 19.759], [0.807, 1.031, 23.699], [0.809, 3.47, 23.638], [8.158, 0.403, 16.531], [2.556, 7.422, 23.276], [4.21, 0.446, 20.182], [7.812, 6.275, 23.701], [9.556, 0.698, 21.889], [6.058, 0.703, 21.887], [0.805, 5.255, 20.098], [9.95, 2.824, 18.309], [5.599, 8.245, 18.475], [9.451, 8.987, 17.221], [9.558, 5.953, 21.883], [9.554, 8.674, 21.696], [4.306, 6.276, 23.696], [7.34, 9.297, 17.775], [7.805, 10.088, 22.182], [6.057, 2.179, 23.268], [5.924, 5.488, 18.025], [2.741, 1.862, 20.029], [0.883, 1.123, 20.092], [3.392, 8.368, 19.141], [2.557, 2.18, 23.266], [0.69, 7.899, 19.865], [2.555, 5.955, 21.882], [0.006, 6.788, 14.207], [4.288, 5.65, 20.064], [9.713, 7.069, 16.155], [7.807, 1.03, 23.702], [9.558, 7.421, 23.276], [0.806, 8.716, 23.652], [6.058, 7.424, 23.278], [3.986, 3.834, 16.35], [7.802, 8.715, 23.654], [6.366, 9.01, 15.91], [4.305, 0.938, 13.156], [10.247, 2.724, 15.1], [3.063, 1.319, 12.634], [7.95, 0.109, 19.898], [4.265, 8.262, 18.121], [1.07, 4.124, 16.229], [9.143, 9.006, 14.786], [8.578, 8.986, 13.517], [10.336, 8.339, 11.695], [1.102, 7.639, 16.55], [6.055, 0.454, 17.905], [3.824, 7.98, 16.858], [8.284, 7.754, 12.99], [3.767, 4.45, 13.135], [6.56, 7.679, 15.788], [0.101, 0.66, 15.659], [1.931, 1.705, 13.241], [1.893, 2.334, 14.431], [0.353, 5.638, 13.852], [6.365, 1.421, 15.772]]}, "structure_after_r2SCAN": {"cell_angstrom": [10.5, 10.5, 29.0], "elements": "O Si O O O O Si O O O Si O O O Si O O Si O Si O Si O O O Si O Si Si O Si Si O O O O Si O O O O O Si O O O O O Si Si Si Si O O O O O O O O Si O O Si Si Si O O Si O Si O O Hf O Hf Hf Hf Hf O Hf O Hf Hf O O Hf O Hf O Hf O Hf O O Hf O O O Hf O Hf O O O O O O O O O O Hf O O O O O O O O O O O Hf Hf Hf O Hf O O Hf O O O O Hf O Hf O Hf O O O B Sm O O B O O B O O O O O O B O B O B Sm", "tags": "01010000100110100100010101110100001000111101111011010101101111101001001111221122122112121211222211111221222112212122211112221221111212111222212111111111111111111111", "positions_angstrom": [[2.121, 7.28, 5.298], [6.534, 8.907, 9.961], [10.264, 1.556, 8.033], [6.359, 4.168, 13.212], [2.691, 8.242, 7.787], [8.355, 8.876, 6.852], [4.831, 10.38, 6.182], [0.05, 10.174, 6.072], [6.984, 1.887, 11.923], [6.27, 8.581, 8.42], [0.687, 0.964, 6.809], [2.658, 9.034, 11.679], [1.17, 2.272, 10.078], [10.127, 7.461, 5.669], [1.21, 8.784, 10.988], [0.096, 8.623, 8.085], [5.405, 4.219, 6.448], [5.877, 5.025, 10.075], [1.073, 3.748, 7.638], [0.381, 2.865, 8.792], [3.674, 9.359, 5.603], [8.871, 4.587, 10.61], [3.021, 3.514, 5.775], [7.776, 7.959, 10.445], [0.8, 4.905, 5.314], [7.529, 3.085, 12.859], [8.051, 2.474, 14.245], [9.453, 10.28, 15.988], [0.868, 6.426, 5.882], [7.448, 4.725, 9.862], [1.425, 3.586, 6.062], [3.498, 0.993, 8.404], [4.831, 1.484, 5.707], [4.603, 10.494, 7.774], [7.081, 10.402, 10.261], [6.742, 6.724, 6.69], [9.913, 8.779, 6.622], [4.023, 2.496, 8.006], [3.514, 0.471, 9.947], [0.86, 10.248, 10.412], [9.27, 1.201, 10.827], [9.371, 6.049, 11.128], [6.857, 8.356, 6.934], [4.716, 1.691, 14.086], [9.814, 6.254, 17.893], [9.829, 3.898, 9.515], [5.618, 5.992, 11.398], [1.055, 6.288, 7.5], [5.107, 4.652, 12.247], [8.907, 7.539, 11.526], [1.317, 7.613, 8.39], [2.477, 7.166, 16.442], [0.813, 2.128, 5.659], [2.762, 6.299, 15.147], [2.126, 0.716, 7.552], [4.774, 10.578, 12.32], [7.552, 7.44, 16.588], [6.137, 9.443, 5.938], [8.74, 3.788, 12.026], [1.452, 7.53, 9.972], [3.963, 9.869, 11.099], [0.594, 1.533, 12.58], [5.113, 3.769, 10.828], [5.452, 5.758, 7.061], [7.88, 0.643, 11.437], [3.242, 7.932, 6.27], [4.287, 6.706, 6.454], [5.052, 8.778, 10.586], [4.372, 2.923, 6.463], [5.309, 5.519, 8.668], [0.377, 1.167, 10.991], [8.224, 10.245, 12.77], [2.48, 6.158, 17.862], [6.909, 5.354, 16.058], [2.477, 3.687, 21.574], [4.228, 5.101, 22.06], [2.731, 4.35, 14.748], [9.22, 1.958, 19.718], [4.227, 10.348, 22.074], [5.982, 6.213, 21.78], [6.004, 1.551, 19.544], [9.476, 3.683, 21.578], [0.727, 5.098, 22.06], [4.091, 4.54, 18.098], [2.234, 3.575, 18.663], [2.477, 0.961, 21.778], [9.448, 7.05, 19.678], [4.226, 8.974, 23.546], [2.264, 7.114, 19.768], [7.723, 3.726, 23.533], [6.173, 6.767, 19.532], [5.91, 6.84, 15.039], [9.478, 2.432, 23.162], [2.476, 8.935, 21.59], [4.224, 3.729, 23.531], [0.728, 10.347, 22.074], [6.566, 3.523, 16.492], [8.821, 5.348, 15.579], [0.797, 4.677, 13.462], [0.564, 4.556, 18.019], [7.786, 5.696, 20.051], [7.729, 5.099, 22.064], [0.727, 6.533, 23.591], [7.803, 8.087, 19.237], [4.228, 1.29, 23.59], [5.974, 3.689, 21.576], [5.975, 8.936, 21.59], [4.578, 2.958, 19.172], [7.519, 2.838, 19.678], [0.728, 1.289, 23.592], [0.73, 3.727, 23.531], [8.144, 0.579, 16.508], [2.478, 7.68, 23.17], [4.131, 0.652, 20.086], [7.733, 6.533, 23.594], [9.477, 0.956, 21.783], [5.979, 0.961, 21.78], [0.722, 5.471, 19.991], [9.888, 3.008, 18.176], [5.533, 8.419, 18.343], [9.391, 9.123, 17.168], [9.479, 6.211, 21.776], [9.475, 8.932, 21.589], [4.227, 6.534, 23.59], [7.281, 9.48, 17.696], [7.726, 10.346, 22.076], [5.978, 2.437, 23.161], [5.841, 5.678, 17.91], [2.647, 2.06, 19.903], [0.805, 1.286, 19.99], [3.339, 8.556, 19.038], [2.478, 2.437, 23.16], [0.615, 8.1, 19.764], [2.476, 6.213, 21.775], [-0.026, 6.952, 14.12], [4.212, 5.841, 19.967], [9.642, 7.243, 16.033], [7.728, 1.288, 23.596], [9.479, 7.679, 23.17], [0.728, 8.974, 23.546], [5.979, 7.682, 23.171], [3.914, 3.974, 16.267], [7.723, 8.973, 23.547], [6.32, 9.221, 15.806], [4.182, 1.088, 13.04], [10.148, 2.878, 15.04], [2.911, 1.366, 12.528], [7.868, 0.301, 19.81], [4.195, 8.452, 17.999], [1.028, 4.339, 16.146], [9.098, 9.178, 14.736], [8.511, 9.117, 13.471], [10.308, 8.377, 11.702], [1.027, 7.808, 16.435], [5.979, 0.618, 17.844], [3.738, 8.172, 16.746], [8.234, 7.862, 12.989], [3.779, 4.628, 13.089], [6.477, 7.883, 15.68], [0.105, 0.783, 15.652], [1.822, 1.806, 13.176], [1.842, 2.5, 14.333], [0.372, 5.827, 13.743], [6.244, 1.572, 15.655]]}, "notes_on_the_results": {"known_limit": "Where our DFT code holds a lanthanide's 4f shell in the core, it uses pslibrary's PAW files with an added f projector. That projector was set by agreement with VASP, so a repeat in VASP isn't wholly independent. "}, "run_times": ["melt and quench of 2 cells with the learned potential PET-MAD, 64 runs (164 atoms): 2,184 to 7,458 s each on 4 vCPUs (AMD EPYC, Intel Xeon).", "r²SCAN relaxation in our DFT code, 128 runs (164 atoms): 127 to 865 s each on 16 vCPUs (AMD EPYC, Intel Xeon).", "HSE06 single point in our DFT code, 4 runs (164 atoms): 640 to 742 s each on 16 vCPUs (AMD EPYC, Intel Xeon)."]}